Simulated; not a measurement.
{"formula": "Rb2VI2Cl4", "space_group": "I4/mmm", "property": "effective masses", "method": {"name": "r²SCAN+U+rVV10 without spin–orbit coupling or phonons, as the bare bands' conductivity masses, averaged over each edge's carriers at 300 K", "program": "The DFT code and BoltzTraP2 26.3.1", "known_error": "We have no test on magnets, whose masses depend strongly on the functional and the U."}, "notes": ["A carrier's mass is the harmonic mean over directions.", "The distance to the next band is the least at one k-point, among the states within 0.1 eV of the edge.", "The masses are averaged over magnetic domains.", "A density-of-states mass is that of one band with both spins which would hold as many carriers.", "Spin–orbit coupling on its heavy atoms can change the masses markedly.", "The moments are held in their order, which a real crystal may have lost at 300 K. Another order, even of nearly the same energy, can halve or double a heavy mass.", "These masses can depend strongly on the U, and with the same U two codes differed by a quarter in one of our tests. Real carriers in such a crystal may hop as small polarons, which are left out.", "Coordinates of k are in the reciprocal axes of the conventional cell.", "The remaining notes are on the crystal's structure and ground state.", "In our tests on five chlorides and bromides, the gap in r²SCAN with a U was up to 1.5 eV too narrow.", "With spin–orbit coupling a gap in r²SCAN+U+rVV10 is usually too narrow, so it needn't be nearer the real one than the gap without.", "r²SCAN+U+rVV10 can choose the wrong magnetic order, or give one to a crystal that really has none.", "A U can give moments to a compound with one d electron that really has none, as it does the metal SrVO₃, and VO₂, whose ions really pair."], "caution": "Some of these results are doubtful; see the notes after them.", "values": {"electron_mass_mₑ": 2.7, "electron_masses_by_direction_mₑ": {"in the ab plane": 2.6, "along c": 3.0}, "electron_density_of_states_mass_mₑ": 1.5, "effective_density_of_conduction_states_at_300_K_per_cm3": 4.6e+19, "conduction_bottom_at": "zone-boundary point k = (0, 0, 1)", "distance_to_the_next_conduction_band_of_its_spin_eV": 0.06, "distance_to_the_conduction_bottom_of_the_other_spin_eV": 0.9, "hole_mass_mₑ": 1.5, "hole_masses_by_direction_mₑ": {"in the ab plane": 2.4, "along c": 0.86}, "hole_density_of_states_mass_mₑ": 1.9, "effective_density_of_valence_states_at_300_K_per_cm3": 6.6e+19, "valence_top_at": "Γ", "distance_to_the_next_valence_band_of_its_spin_eV": 0.0, "distance_to_the_valence_top_of_the_other_spin_eV": 0.01}, "structure": {"cell": {"a": 7.409, "c": 10.206}, "sites": [["Rb", "4d", 0, 0.5, 0.25], ["V", "2a", 0, 0, 0], ["I", "4e", 0, 0, 0.2699], ["Cl", "8h", 0.2199, 0.2199, 0]], "relaxed_in": "r²SCAN+U+rVV10 (U = 1 eV on V)", "starting_structure": "a calculated one from the Alexandria database"}, "ground_state": {"method": "r²SCAN+U+rVV10", "program": "dft", "energy_above_hull_meV_per_atom": 104, "magnetic_order": "ferromagnetic", "kind_of_order_is_decided_in_this_method": false}, "notes_on_the_results": {"notes": ["The gap of these bands, 0.54 eV, is well under HSE06's, 1.40, but HSE06 can overstate the gaps of such compounds, so either may be the nearer.", "The real crystal may be a metal, without these band edges.", "The remaining notes are on the crystal's structure and ground state.", "The magnetic order is undecided, since the lowest states are too close to rank with confidence. The spins lie 7.3 Å or more apart and hardly couple, so they would be paramagnetic at all but the lowest temperatures.", "The gap depends on the order: in r²SCAN+U+rVV10 and on the same k-points, another state, with opposed spins and no net moment, has a gap that is 0.10 eV wider."]}, "run_times": {"this_property": ["r²SCAN+U+rVV10 single point with band energies, 5 runs (9 atoms, 192 k-points, spin-polarised): from 25 s (bands at 38 k-points) to 75 s (bands at 320 k-points) on 16 vCPUs (Intel Xeon), summing to 3.9 min.", "BoltzTraP2, band interpolation and Boltzmann transport (9 atoms, 12 bands, 499 irreducible k-points): 7 s on 4 vCPUs (AMD EPYC).", "Together these used 62 vCPU-minutes."]}}